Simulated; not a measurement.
{"formula": "Ti2VFe3", "space_group": "P4/mmm", "property": "Bader charges", "method": {"name": "r²SCAN, with Bader's analysis of the density", "program": "our DFT code", "known_error": "In our tests on over 100 crystals, our DFT code's and VASP's mean charges of an element differed by 0.01 e in the median, and by about 0.3 e at most, in perchlorates, where our DFT code's match a calculation with all the electrons."}, "notes": ["Sites are numbered by element in the order of the structure's list, and are given only where an element's atoms differ by 0.05 e or more.", "A Bader charge is not an oxidation state: in a salt it's usually smaller, and in an alloy it also counts how the atoms share the space.", "Our own script averages the atoms' charges, and gives any maximum of the density on a bond between two like atoms of a non-metal or metalloid to those atoms.", "Electrons between the atoms, as in an electride, count as an atom's unless the density has a maximum there.", "The remaining notes are on the crystal's structure and ground state.", "r²SCAN puts the magnetic metals Cr, Fe and Co too low in energy beside many of their compounds, so one that has been made can seem unstable, most of all where that element is among its competing phases.", "r²SCAN can give a metal moments that are too large, or that the real one lacks, and can choose the wrong order."], "values": {"mean_charges_e": {"Ti": 1.21, "V": 0.8, "Fe": -1.07}, "charges_of_unlike_sites_e": {"Fe1": -1.25, "Fe2": -0.99}, "mean_basin_volumes_Å3": {"Ti": 10.2, "V": 10.9, "Fe": 16.2}}, "structure": {"cell": {"a": 2.977, "c": 8.987}, "sites": [["Ti", "2g", 0, 0, 0.3336], ["V", "1a", 0, 0, 0], ["Fe", "1d", 0.5, 0.5, 0.5], ["Fe", "2h", 0.5, 0.5, 0.158]], "relaxed_in": "r²SCAN", "starting_structure": "a calculated one from the Alexandria database"}, "ground_state": {"method": "r²SCAN", "program": "our DFT code", "energy_above_hull_meV_per_atom": 20, "magnetic_order": "ferrimagnetic"}, "run_times": {"this_property": ["Our DFT code, r²SCAN single point with Bader charges (6 atoms, 1,152 k-points, spin-polarised): 88 s on 4 vCPUs (AMD EPYC)."]}}